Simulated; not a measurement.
{"formula": "CoO2H", "space_group": "R-3m", "property": "phonon spectrum", "method": {"name": "harmonic phonons by finite displacements in r²SCAN+U", "program": "Our DFT code for the forces and phonopy 4.13 for the interpolation, with our own scripts for the force constants and sums", "known_error": "In our tests of r²SCAN, 11 of 136 crystals with a measured structure had an imaginary mode, and in 7 crystals whose lowest mode was at 20i to 73i cm⁻¹, VASP's lay within 9 cm⁻¹ of it."}, "notes": ["The force constants are from frozen waves at 8 distinct wavevectors, on a superlattice that is at least 10 Å across.", "The LO–TO splitting is from Born charges and ε∞ found by perturbation theory in our DFT code with r²SCAN+U.", "The optical frequencies at Γ are without the shift of the longitudinal modes.", "The zone's boundary is listed only where a wave doubles the cell.", "The dispersion's lines are in the reciprocal axes of the conventional cell, and run from Γ up to the wave that doubles the primitive cell. A point with * is interpolated, which is least sure for the lowest branches, and can make a real mode imaginary. At ζ = 0 the longitudinal modes have their shift for that direction.", "A negative frequency is an imaginary one.", "Wavevectors q are in the reciprocal axes of the conventional cell.", "The remaining notes are on the crystal's structure and ground state.", "A real form can lie above another if it is made at high pressure or temperature. DFT can also misrank two forms, as r²SCAN puts rutile above anatase, and hcp Co above bcc.", "In a compound of low-spin Fe, Co or Ni without moments, the gap in r²SCAN+U can be too wide as well as too narrow."], "caution": "Some of these results are doubtful; see the notes after them.", "structure": {"cell": {"a": 2.849, "c": 12.951}, "sites": [["Co", "3a", 0, 0, 0], ["O", "6c", 0, 0, 0.4074], ["H", "3b", 0, 0, 0.5]], "relaxed_in": "r²SCAN+U (U = 2.3 eV on Co)", "starting_structure": "a calculated one from the Materials Project"}, "values": {"has_imaginary_modes": true, "most_imaginary_frequency_cm-1": -859, "most_imaginary_at": "q = (0, 1/2, 1)", "highest_frequency_cm-1": 1856, "optical_frequencies_at_gamma_cm-1": [-781, 524, 524, 585, 585, 664, 846, 1354, 1354], "highest_longitudinal_frequency_at_gamma_cm-1": 1856, "frequencies_at_zone_boundary_cm-1": {"q = (0, 1/2, 1)": [-859, 259, 294, 477, 505, 533, 546, 588, 612, 785, 1368, 1436], "q = (1/2, 0, 1/2)": [-516, 295, 312, 451, 455, 484, 562, 575, 596, 837, 1362, 1438], "q = (0, 0, 3/2)": [58, 58, 302, 510, 510, 573, 608, 608, 862, 1350, 1350, 1856]}, "dispersion_cm-1": {"(ζ, 0, 0)": {"ζ = 0": [-781, 0, 0, 0, 524, 524, 585, 664, 671, 846, 1354, 1356], "ζ = 3/8*": [-710, 237, 253, 406, 511, 518, 558, 561, 619, 835, 1363, 1427], "ζ = 3/4": [-135, 186, 243, 319, 523, 552, 569, 577, 815, 834, 1356, 1402], "ζ = 9/8*": [108, 139, 242, 515, 517, 567, 591, 604, 844, 1354, 1364, 1383], "ζ = 3/2": [-859, 259, 294, 477, 505, 533, 546, 588, 612, 785, 1368, 1436]}, "(ζ, ζ, 0)": {"ζ = 0": [-781, 0, 0, 0, 524, 524, 585, 664, 671, 846, 1354, 1356], "ζ = 1/6*": [-785, 165, 224, 320, 539, 545, 550, 594, 628, 836, 1365, 1405], "ζ = 1/4": [-728, 248, 337, 414, 496, 519, 552, 579, 607, 821, 1383, 1419], "ζ = 1/3*": [-761, 284, 405, 427, 490, 500, 551, 588, 604, 799, 1406, 1407], "ζ = 1/2": [-859, 259, 294, 477, 505, 533, 546, 588, 612, 785, 1368, 1436]}, "(0, 0, ζ)": {"ζ = 0": [0, 0, 0, 524, 524, 585, 585, 661, 846, 1354, 1354, 1856], "ζ = 3/8*": [20, 20, 97, 521, 521, 589, 589, 652, 848, 1354, 1354, 1856], "ζ = 3/4*": [39, 39, 191, 516, 516, 597, 597, 625, 854, 1352, 1352, 1856], "ζ = 9/8*": [53, 53, 268, 512, 512, 591, 605, 605, 860, 1350, 1350, 1856], "ζ = 3/2": [58, 58, 302, 510, 510, 573, 608, 608, 862, 1350, 1350, 1856]}}, "density_of_states": {"bin_width_cm-1": 100, "percent_of_modes": [1, 4, 11, 5, 7, 30, 7, 2, 7, 0, 0, 0, 0, 10, 6, 0, 0, 0, 0], "percent_imaginary": 7.2}, "mean_frequency_cm-1": null, "zero_point_energy_meV_per_atom": null, "vibrational_entropy_J_per_K_mol_atoms": null, "isochoric_heat_capacity_J_per_K_mol_atoms": null}, "ground_state": {"method": "r²SCAN+U", "program": "our DFT code", "energy_above_hull_meV_per_atom": 8, "magnetic_order": "none"}, "notes_on_the_results": {"notes": ["There are imaginary modes at 7 of the 8 wavevectors that were calculated. The lowest calculated mode is 859i cm⁻¹ at q = (0, 1/2, 1). It has 90% of its kinetic energy on H, and moves the atoms mostly along c. H moves furthest. So the crystal would distort at 0 K, unless zero-point motion prevents it. Heat can make such a structure stable, which harmonic phonons can't show.", "The sums over the modes don't count as values, since they need every mode to be real. With every imaginary mode, which is 7.2% of all, taken as a real one of the same size, the sums over the zone give a mean frequency of 667 cm⁻¹, a zero-point energy of 124.0 meV per atom, and at 298 K an entropy of 8.7 and a heat capacity of 12.8 J/(K·mol of atoms).", "The remaining notes are on the crystal's structure and ground state.", "The crystal lies 8 meV per atom above another structure of this formula, one from our own calculations in space group P2_1/m."]}, "run_times": {"this_property": ["Our DFT code, r²SCAN+U single point, 19 runs: from 5 s (4 atoms, 864 k-points) to 20 s (8 atoms, 432 k-points) on 4 vCPUs (AMD EPYC), summing to 4.6 min.", "Our DFT code, r²SCAN+U single point, 15 runs (16 atoms, 216 k-points): 7 to 13 s each on 16 vCPUs (AMD EPYC), summing to 2.7 min.", "Our DFT code, r²SCAN+U DFPT permittivity and Born charges with their ground state (4 atoms, 500 k-points, further k-points of its own for the field's response): 10 s on 4 vCPUs (AMD EPYC).", "phonopy, phonon spectrum and thermal properties from given force constants (4 atoms): 2 s on 4 vCPUs (AMD EPYC).", "phonopy, phonon density of states from given force constants (4 atoms): 2 s on 4 vCPUs (AMD EPYC).", "phonopy, phonon dispersion from given force constants (4 atoms): 2 s on 4 vCPUs (AMD EPYC).", "Together these used 63 vCPU-minutes."]}}